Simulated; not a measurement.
{"formula": "Bi3O4Cl", "space_group": "C2/c", "property": "infrared spectrum", "method": {"name": "r²SCAN, from the harmonic vibrations at Γ and the Born charges", "program": "dft", "known_error": "In our tests of r²SCAN on 200 measured infrared and Raman lines of 41 crystals, half of the frequencies were within 1.6% and nine in ten within 7%, soft ones worst, but no intensity was compared with a measurement."}, "notes": ["By symmetry, the optical modes are 10Ag + 11Bg, seen in Raman spectra alone; and 12Au + 12Bu, seen in infrared spectra alone.", "Only a few kinds of bond are examined in naming a mode's motion, so it may also stretch others.", "The lines are at their harmonic, transverse frequencies. Stability away from Γ wasn't calculated. Intensities are areas, averaged over directions and for a mole of the formula as it's written. A relative one has the largest as 100, and is null where symmetry forbids the line. Brackets give the direction of the field that is absorbed. Only the main shares of the kinetic energy are given.", "The values leave out spin–orbit coupling.", "The remaining notes are on the crystal's structure and ground state.", "With spin–orbit coupling a gap in r²SCAN is usually too narrow, so it needn't be nearer the real one than the gap without."], "caution": "Some of these results are doubtful; see the notes after them.", "values": {"infrared_active_lines": 24, "strongest_line_cm-1": 497, "its_intensity_km_per_mol": 1318, "total_intensity_km_per_mol": 6744, "highest_polar_longitudinal_frequency_cm-1": 639, "lines": [{"frequency_cm-1": 37, "symmetry": "Bu (⊥ b)", "relative_intensity": 3, "raman_active": false, "kinetic_energy": "Bi 75%, O 17%"}, {"frequency_cm-1": 48, "symmetry": "Bg", "relative_intensity": null, "raman_active": true, "kinetic_energy": "Bi 87%"}, {"frequency_cm-1": 49, "symmetry": "Ag", "relative_intensity": null, "raman_active": true, "kinetic_energy": "Bi 93%"}, {"frequency_cm-1": 63, "symmetry": "Au (∥ b)", "relative_intensity": 0, "raman_active": false, "kinetic_energy": "Cl 84%"}, {"frequency_cm-1": 66, "symmetry": "Bu (⊥ b)", "relative_intensity": 14, "raman_active": false, "kinetic_energy": "Cl 58%, Bi 27%, O 15%"}, {"frequency_cm-1": 71, "symmetry": "Bg", "relative_intensity": null, "raman_active": true, "kinetic_energy": "Bi 97%"}, {"frequency_cm-1": 83, "symmetry": "Bg", "relative_intensity": null, "raman_active": true, "kinetic_energy": "Bi 82%, O 18%"}, {"frequency_cm-1": 84, "symmetry": "Ag", "relative_intensity": null, "raman_active": true, "kinetic_energy": "Bi 88%"}, {"frequency_cm-1": 85, "symmetry": "Au (∥ b)", "relative_intensity": 4, "raman_active": false, "kinetic_energy": "Bi 88%"}, {"frequency_cm-1": 87, "symmetry": "Bu (⊥ b)", "relative_intensity": 1, "raman_active": false, "kinetic_energy": "Cl 39%, Bi 32%, O 29%"}, {"frequency_cm-1": 89, "symmetry": "Au (∥ b)", "relative_intensity": 0, "raman_active": false, "kinetic_energy": "Bi 80%"}, {"frequency_cm-1": 94, "symmetry": "Bu (⊥ b)", "relative_intensity": 15, "raman_active": false, "kinetic_energy": "Cl 66%, Bi 25%"}, {"frequency_cm-1": 94, "symmetry": "Ag", "relative_intensity": null, "raman_active": true, "kinetic_energy": "Bi 90%"}, {"frequency_cm-1": 102, "symmetry": "Bg", "relative_intensity": null, "raman_active": true, "kinetic_energy": "Bi 94%"}, {"frequency_cm-1": 103, "symmetry": "Au (∥ b)", "relative_intensity": 12, "raman_active": false, "kinetic_energy": "Cl 74%, Bi 21%"}, {"frequency_cm-1": 110, "symmetry": "Bu (⊥ b)", "relative_intensity": 3, "raman_active": false, "kinetic_energy": "Cl 55%, Bi 42%"}, {"frequency_cm-1": 111, "symmetry": "Au (∥ b)", "relative_intensity": 0, "raman_active": false, "kinetic_energy": "Cl 96%"}, {"frequency_cm-1": 124, "symmetry": "Bu (⊥ b)", "relative_intensity": 12, "raman_active": false, "kinetic_energy": "Cl 54%, Bi 26%, O 20%"}, {"frequency_cm-1": 126, "symmetry": "Au (∥ b)", "relative_intensity": 1, "raman_active": false, "kinetic_energy": "Bi 79%, Cl 16%"}, {"frequency_cm-1": 144, "symmetry": "Ag", "relative_intensity": null, "raman_active": true, "kinetic_energy": "O 56%, Bi 44%"}, {"frequency_cm-1": 146, "symmetry": "Bg", "relative_intensity": null, "raman_active": true, "kinetic_energy": "Bi 94%"}, {"frequency_cm-1": 163, "symmetry": "Ag", "relative_intensity": null, "raman_active": true, "kinetic_energy": "Bi 62%, O 38%"}, {"frequency_cm-1": 169, "symmetry": "Bu (⊥ b)", "relative_intensity": 2, "raman_active": false, "kinetic_energy": "O 61%, Bi 37%"}, {"frequency_cm-1": 171, "symmetry": "Bg", "relative_intensity": null, "raman_active": true, "kinetic_energy": "O 75%, Bi 25%"}, {"frequency_cm-1": 210, "symmetry": "Ag", "relative_intensity": null, "raman_active": true, "kinetic_energy": "O 95%"}, {"frequency_cm-1": 210, "symmetry": "Bu (⊥ b)", "relative_intensity": 2, "raman_active": false, "kinetic_energy": "O 53%, Bi 43%"}, {"frequency_cm-1": 219, "symmetry": "Au (∥ b)", "relative_intensity": 36, "raman_active": false, "kinetic_energy": "O 86%"}, {"frequency_cm-1": 264, "symmetry": "Au (∥ b)", "relative_intensity": 3, "raman_active": false, "kinetic_energy": "O 94%"}, {"frequency_cm-1": 275, "symmetry": "Bu (⊥ b)", "relative_intensity": 87, "raman_active": false, "kinetic_energy": "O 92%", "motion": "stretches Bi–O"}, {"frequency_cm-1": 275, "symmetry": "Bg", "relative_intensity": null, "raman_active": true, "kinetic_energy": "O 95%"}, {"frequency_cm-1": 348, "symmetry": "Bg", "relative_intensity": null, "raman_active": true, "kinetic_energy": "O 96%", "motion": "stretches Bi–O"}, {"frequency_cm-1": 375, "symmetry": "Au (∥ b)", "relative_intensity": 12, "raman_active": false, "kinetic_energy": "O 92%"}, {"frequency_cm-1": 379, "symmetry": "Ag", "relative_intensity": null, "raman_active": true, "kinetic_energy": "O 96%", "motion": "stretches Bi–O"}, {"frequency_cm-1": 388, "symmetry": "Bg", "relative_intensity": null, "raman_active": true, "kinetic_energy": "O 94%", "motion": "stretches Bi–O"}, {"frequency_cm-1": 398, "symmetry": "Bu (⊥ b)", "relative_intensity": 25, "raman_active": false, "kinetic_energy": "O 89%", "motion": "stretches Bi–O"}, {"frequency_cm-1": 400, "symmetry": "Ag", "relative_intensity": null, "raman_active": true, "kinetic_energy": "O 91%", "motion": "stretches Bi–O"}, {"frequency_cm-1": 454, "symmetry": "Au (∥ b)", "relative_intensity": 12, "raman_active": false, "kinetic_energy": "O 97%", "motion": "stretches Bi–O"}, {"frequency_cm-1": 497, "symmetry": "Bu (⊥ b)", "relative_intensity": 100, "raman_active": false, "kinetic_energy": "O 96%", "motion": "stretches Bi–O"}, {"frequency_cm-1": 510, "symmetry": "Ag", "relative_intensity": null, "raman_active": true, "kinetic_energy": "O 97%", "motion": "stretches Bi–O"}, {"frequency_cm-1": 532, "symmetry": "Au (∥ b)", "relative_intensity": 89, "raman_active": false, "kinetic_energy": "O 97%", "motion": "stretches Bi–O"}, {"frequency_cm-1": 533, "symmetry": "Bg", "relative_intensity": null, "raman_active": true, "kinetic_energy": "O 97%", "motion": "stretches Bi–O"}, {"frequency_cm-1": 549, "symmetry": "Bu (⊥ b)", "relative_intensity": 76, "raman_active": false, "kinetic_energy": "O 96%", "motion": "stretches Bi–O"}, {"frequency_cm-1": 629, "symmetry": "Au (∥ b)", "relative_intensity": 2, "raman_active": false, "kinetic_energy": "O 97%", "motion": "stretches Bi–O"}, {"frequency_cm-1": 638, "symmetry": "Ag", "relative_intensity": null, "raman_active": true, "kinetic_energy": "O 97%", "motion": "stretches Bi–O"}, {"frequency_cm-1": 653, "symmetry": "Bg", "relative_intensity": null, "raman_active": true, "kinetic_energy": "O 97%", "motion": "stretches Bi–O"}]}, "structure": {"cell": {"a": 19.452, "b": 5.692, "c": 5.73, "beta": 105.69}, "sites": [["Bi", "4e", 0, 0.704, 0.25], ["Bi", "8f", 0.1455, 0.2051, 0.4365], ["O", "8f", 0.0648, 0.4312, 0.4829], ["O", "8f", 0.0927, 0.039, 0.1082], ["Cl", "4c", 0.25, 0.25, 0]], "relaxed_in": "r²SCAN", "starting_structure": "a measured one from the Crystallography Open Database"}, "ground_state": {"method": "r²SCAN", "program": "dft", "energy_above_hull_meV_per_atom": 2, "magnetic_order": "none"}, "notes_on_the_results": {"notes": ["The second strongest line, at 532 cm⁻¹, is 89% as strong as the strongest, so a small error could make them change places.", "The Born charges, as means over directions and each element's atoms, are 4.02 for Bi, −2.55 for O and −1.88 for Cl. A line's dipole needn't follow from the mean Born charges, since their principal values run from 3.21 to 4.93 for Bi, from −4.11 to −1.02 for O and from −2.49 to −1.36 for Cl.", "The remaining notes are on the crystal's structure and ground state.", "Without spin–orbit coupling, a wide gap in r²SCAN of an oxide of Bi is typically within about 10% of the measured edge of absorption."]}, "run_times": {"this_property": ["r²SCAN DFPT Γ-point phonons, permittivity and Born charges with their ground state (16 atoms, 36 k-points, further k-points of its own for the field's response): 2.0 min on 4 vCPUs (Intel Xeon 6975P-C).", "r²SCAN DFPT Γ-point phonons with their ground state (16 atoms, 128 k-points): 1.7 min on 16 vCPUs (Intel Xeon).", "Together these used 35 vCPU-minutes."]}}